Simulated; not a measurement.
{"formula": "Co2VAl", "space_group": "Fm-3m", "property": "optical response and colour of a metal", "method": {"name": "r²SCAN", "program": "dft", "known_error": "In our tests on 21 metals, its reflectance near 633 nm missed the measured one by 4 percentage points in the median, but by 19 to 28 in copper, TiN and AuAl₂, and in an earlier test by 38 in VN."}, "notes": ["The spectrum is that of independent particles, without local fields or spin–orbit coupling. The free electrons' damping isn't calculated, but taken as 0.1 eV. The transitions between bands are smeared by 0.1 eV, and their lifetimes, which would smooth peaks and dips, are left out.", "A reflectance is a flat surface's at normal incidence, and the colour is that of its mirror reflection in daylight. They and ε are means over polarisations. The film is free-standing and has that mean ε, and the sunlight is AM1.5G. The sphere is far smaller than the wavelength, and a value for a range is a mean over photon energy. The dip is the lowest clear local minimum from 390 to 750 nm, and its place is only rough.", "These are the figures of the magnetic order that is given, and can change much with that order. The plasma energy and colour can be far off if the moments are false.", "The lowest plasmon is taken as the first energy at which ε₁ rises through zero with an ε₂ under 2, or under 5 if that zero is sharp. The strongest peak of energy loss can lie far higher. Over 8 eV ε₁ often grazes zero, so the plasmon can be many eV wide, and another zero could have counted. Its energy hasn't been tested against measurement.", "The remaining notes are on the crystal's structure and ground state.", "r²SCAN can give a metal moments that are too large, or that the real one lacks, and can choose the wrong order."], "values": {"unscreened_plasma_energy_of_free_electrons_eV": 2.75, "lowest_plasmon_eV": 17.47, "interband_onset_eV": null, "reflectance_percent": {"450 nm": 66, "550 nm": 67, "633 nm": 60, "650 nm": 58}, "permittivity_at_633_nm": {"ε1": 47, "ε2": 31}, "dip_in_reflectance": {"wavelength_nm": 430, "reflectance_percent": 62}, "interband_ε2": {"0.5 eV": 23, "0.75 eV": 22, "1 eV": 15, "1.25 eV": 12, "1.5 eV": 11, "2 eV": 37, "3 eV": 27, "5 eV": 5.3}, "colour_CIELAB": {"L*": 85, "a*": -5, "b*": -1, "C*": 5}, "sunlight_absorbed_by_an_opaque_piece_percent": 45, "daylight_through_a_10_nm_film_percent": 6, "absorption_of_a_small_sphere_in_water_um2_per_um3": {"400 to 700 nm": 6.1, "700 to 1350 nm": 2.3}, "mean_interband_ε2_from_800_to_2500_nm": 17}, "structure": {"cell": {"a": 5.72}, "sites": [["Co", "8c", 0.25, 0.25, 0.25], ["V", "4a", 0, 0, 0], ["Al", "4b", 0.5, 0.5, 0.5]], "relaxed_in": "r²SCAN", "starting_structure": "a calculated one from the Materials Project"}, "ground_state": {"method": "r²SCAN", "program": "dft", "energy_above_hull_meV_per_atom": 0, "magnetic_order": "ferromagnetic"}, "notes_on_the_results": {"notes": ["The mean ε₁ first rises through zero at 0.41 eV, but with an ε₂ of 30 that is too damped to count as a plasmon. The lowest zero that is sharp, or has little loss, is the plasmon at 17.47 eV.", "Up to 8 eV, the mean ε₂ of the transitions between bands has local peaks of 25 at 0.6 eV, 62 at 2.3 eV and 7.3 at 5.9 eV. It is already over 1 at 0.3 eV, the lowest energy that is looked at, so no onset is given. A clear window, in which it stays under 1 just above the plasmon, is looked for only where the plasmon lies under 5 eV.", "Between 0.5 and 5 eV, a small sphere of it in water absorbs with its most prominent peak at 4.97 eV, where its cross-section for each volume is 93 μm² per μm³ and ε is −2.1 + 5.4i. The sphere's plasmon needs ε₁ near −3.5 and a small ε₂."]}, "run_times": {"this_property": ["r²SCAN single point with independent-particle optics (4 atoms, 17×17×17 k-mesh, 31 empty bands, spin-polarised): 1.9 min on 4 vCPUs (AMD EPYC)."]}}